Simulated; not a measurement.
{"formula": "Mg5NiRh4", "space_group": "P4/mmm", "property": "electric field gradients and quadrupole couplings", "method": {"name": "r²SCAN", "program": "our DFT code", "known_error": "In our tests on 74 crystals, none a known magnet or with a U, 83 quadrupole couplings lay typically 10% from the measured ones, but small ones can be far off, and in four salts with nearly degenerate d orbitals Fe's Mössbauer splittings were mostly 1.6 to 3 times too large."}, "notes": ["The gradients are for atoms at rest. Vzz is the tensor's principal value of largest size. A coupling is the size of eQVzz/h, for the isotope's tabulated quadrupole moment Q (Stone, IAEA, INDC(NDS)-0833, 2021). A site's number counts its element's sites in the structure's order.", "The gradient at Ni is less sure than the known error says. In our repeats of gradients over 0.3 × 10²¹ V/m² that passed our other checks, our DFT code's and VASP's sizes differed by over a quarter at 17 of 48 sites of Ni and 12 of 44 of Ir, against 4% of all others.", "The gradients are those of the magnetic state, whose order, uneven filling of the orbitals or slight distortion can give a site a gradient or an asymmetry that the structure's symmetry forbids. Where it makes a site's atoms differ, the largest is given. An NQR line leaves out the hyperfine field of that order, which would split it."], "caution": "Some of these results are doubtful; see the notes after them.", "values": {"sites": {"Mg1": {"Vzz_1e21_V_per_m2": 0.01}, "Mg2": {"Vzz_1e21_V_per_m2": -0.02}, "Mg3": {"Vzz_1e21_V_per_m2": 0.25, "asymmetry": 0.0, "Vzz_axis": "along c", "isotope": "25Mg", "quadrupole_coupling_size_MHz": 1.2, "highest_NQR_line_MHz": 0.361}, "Ni": {"Vzz_1e21_V_per_m2": -2.26, "asymmetry": 0.0, "isotope": "61Ni", "quadrupole_coupling_size_MHz": 8.84, "highest_NQR_line_MHz": 4.42}, "Rh1": {"Vzz_1e21_V_per_m2": 0.13, "asymmetry": 0.0}, "Rh2": {"Vzz_1e21_V_per_m2": 0.59, "asymmetry": 0.0}}}, "structure": {"cell": {"a": 3.09, "c": 15.257}, "sites": [["Mg", "1a", 0, 0, 0], ["Mg", "2g", 0, 0, 0.2023], ["Mg", "2g", 0, 0, 0.4022], ["Ni", "1d", 0.5, 0.5, 0.5], ["Rh", "2h", 0.5, 0.5, 0.1013], ["Rh", "2h", 0.5, 0.5, 0.3052]], "relaxed_in": "r²SCAN", "starting_structure": "a calculated one from the Alexandria database"}, "ground_state": {"method": "r²SCAN", "program": "our DFT code", "energy_above_hull_meV_per_atom": 16, "magnetic_order": "antiferromagnetic", "kind_of_order_is_decided_in_this_method": false}, "notes_on_the_results": {"notes": ["At Mg1, a coarser mesh of k-points changes the gradient by 171%.", "At Mg2, a coarser mesh of k-points changes the gradient by 37%.", "At Ni, Rh1 and Rh2, a coarser mesh of k-points may change the gradient by up to a quarter, or by 0.04 × 10²¹ V/m² where it is small.", "At Mg1 the asymmetry comes out as 0.00, with Vzz along c, and 25Mg's coupling and highest NQR line as 0.027 and 0.008 MHz. Only Vzz is given as a value, and it shows only that the gradient is near zero, since in a metal so small a one may be mostly the k-mesh's noise.", "At Mg2 the asymmetry comes out as 0.00, with Vzz along c, and 25Mg's coupling and highest NQR line as 0.091 and 0.027 MHz. Only Vzz is given as a value, and it shows only that the gradient is near zero, since in a metal so small a one may be mostly the k-mesh's noise.", "The remaining notes are on the crystal's structure and ground state.", "The magnetic order is undecided, since the lowest states are too close to rank with confidence. DFT often gives a metal weak moments that the real one lacks, so this one's may not be real."]}, "run_times": {"this_property": ["Our DFT code, r²SCAN single point with electric field gradients, 2 runs (20 atoms, spin-polarised): 60 s (288 k-points) and 2.2 min (900 k-points) on 16 vCPUs (AMD EPYC)."]}}